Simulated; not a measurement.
{"series": "A molecule parts over two of the surface's atoms (the etchant: HF; the surface: fluorinated bixbyite Y₂O₃(111), with 9.3 F per nm²; the site: 1; the cation's halogens: F₃; the atoms to which its halves are drawn: Y and O)", "what_changes": "the proton's relay", "about": "These values are gathered from the members' own records, and the series may have further members that aren't given here. A pair of members is compared in the methods that have both. The methods disagree on it if two put it in opposite orders, each by more than any stated margin, and it's otherwise too close to tell if one is within that margin. Signs are counted likewise. A percentage is null where the mean size is within the margin. Agreement between methods doesn't show that they're right.", "quantities": [{"quantity": "the barrier from the lowest earlier minimum on the surface to the saddle, in eV", "methods_and_checks": ["Plane-wave PAW DFT on slabs in VASP 6.6.1, with no zero-point terms. A learned potential proposed the structures, r²SCAN+rVV10 converged them, and any other method is a single point on those. This sort of step hasn't been checked against measurements. Where 17 saddles from the same search were set against experiments, mostly for small molecules on silicon and metals, r²SCAN+rVV10's energy from the gas was off by 0.38 eV on average (70% of their mean size), and too low in 16. These checks, and any counts of repeated searches, are from calculations in our DFT code, another code. The quickest 26 of 28 steps that were searched afresh in both codes had the same sort of outcome, though in one a search found only a part of the path. Their r²SCAN+rVV10 barriers and other energies differed by a mean 0.018 eV (under 2%), and by at most 0.05 eV but for two reaction energies (0.13 and 0.28 eV), whose searches probably found different products. The other 2 weren't compared. RPBE has no dispersion term, so can put a state that dispersion binds, as it does a large adsorbed molecule, far too high. The methods' agreement is therefore also counted without it."], "members": [{"member": "HF", "note": "Its own record lists a doubt.", "r²SCAN+rVV10": 0.88, "HSE06-D3(BJ)": 0.98, "rev-vdW-DF2": 0.97, "RPBE": 1.23}, {"member": "H₂O", "note": "Its own record lists a doubt.", "r²SCAN+rVV10": 0.92, "HSE06-D3(BJ)": 0.98, "rev-vdW-DF2": 0.96, "RPBE": 1.26}, {"member": "none", "note": "Its own record lists a doubt. In its path's product the new halogen lies nearer to a second cation, Y99. Its path leads to *YF₃–F + H (on 1 O), in a form 1.39 eV above the lowest product found in r²SCAN+rVV10. The barrier to that one wasn't calculated.", "r²SCAN+rVV10": 0.95, "HSE06-D3(BJ)": 1.02, "rev-vdW-DF2": 1.0, "RPBE": 1.07}], "agreement": {"margin": 0.03, "all methods but RPBE": {"on_each_member's_sign": {"agree": 3, "disagree": 0}, "on_each_pair's_order": {"agree": 0, "disagree": 0, "too_close_to_tell": 3}}, "all methods": {"on_each_member's_sign": {"agree": 3, "disagree": 0}, "on_each_pair's_order": {"agree": 0, "disagree": 2, "too_close_to_tell": 1}}, "HSE06-D3(BJ) against r²SCAN+rVV10": {"on_each_member's_sign": {"agree": 3, "disagree": 0}, "on_each_pair's_order": {"agree": 1, "disagree": 0, "too_close_to_tell": 2}, "mean_difference": 0.0767, "mean_absolute_difference_as_percent_of_the_mean_size": 8.4, "mean_absolute_difference_in_changes_between_members_as_percent_of_their_mean_size": 57.1}, "rev-vdW-DF2 against r²SCAN+rVV10": {"on_each_member's_sign": {"agree": 3, "disagree": 0}, "on_each_pair's_order": {"agree": 0, "disagree": 0, "too_close_to_tell": 3}, "mean_difference": 0.06, "mean_absolute_difference_as_percent_of_the_mean_size": 6.5, "mean_absolute_difference_in_changes_between_members_as_percent_of_their_mean_size": 71.4}, "RPBE against r²SCAN+rVV10": {"on_each_member's_sign": {"agree": 3, "disagree": 0}, "on_each_pair's_order": {"agree": 0, "disagree": 1, "too_close_to_tell": 2}, "mean_difference": 0.27, "mean_absolute_difference_as_percent_of_the_mean_size": 29.5, "mean_absolute_difference_in_changes_between_members_as_percent_of_their_mean_size": 328.6}}}, {"quantity": "the largest rise on the whole way from the reactants to the products, any desorption included, in eV", "methods_and_checks": ["Plane-wave PAW DFT on slabs in VASP 6.6.1, with no zero-point terms. A learned potential proposed the structures, r²SCAN+rVV10 converged them, and any other method is a single point on those. This sort of step hasn't been checked against measurements. Where 17 saddles from the same search were set against experiments, mostly for small molecules on silicon and metals, r²SCAN+rVV10's energy from the gas was off by 0.38 eV on average (70% of their mean size), and too low in 16. These checks, and any counts of repeated searches, are from calculations in our DFT code, another code. The quickest 26 of 28 steps that were searched afresh in both codes had the same sort of outcome, though in one a search found only a part of the path. Their r²SCAN+rVV10 barriers and other energies differed by a mean 0.018 eV (under 2%), and by at most 0.05 eV but for two reaction energies (0.13 and 0.28 eV), whose searches probably found different products. The other 2 weren't compared. RPBE has no dispersion term, so can put a state that dispersion binds, as it does a large adsorbed molecule, far too high. The methods' agreement is therefore also counted without it."], "members": [{"member": "HF", "note": "Its own record lists a doubt. It includes the relay's own desorption. In r²SCAN+rVV10 its surface after the step lies 1.44 eV above the lowest product found, so a better way to the gas may need up to that much less.", "r²SCAN+rVV10": 1.46, "HSE06-D3(BJ)": 1.47, "rev-vdW-DF2": 1.51, "RPBE": 1.56}, {"member": "H₂O", "note": "Its own record lists a doubt. It includes the relay's own desorption. In r²SCAN+rVV10 its surface after the step lies 1.20 eV above the lowest product found, so a better way to the gas may need up to that much less.", "r²SCAN+rVV10": 1.31, "HSE06-D3(BJ)": 1.26, "rev-vdW-DF2": 1.28, "RPBE": 1.26}, {"member": "none", "note": "Its own record lists a doubt. In its path's product the new halogen lies nearer to a second cation, Y99. Its path leads to *YF₃–F + H (on 1 O), in a form 1.39 eV above the lowest product found in r²SCAN+rVV10. The barrier to that one wasn't calculated.", "r²SCAN+rVV10": 0.95, "HSE06-D3(BJ)": 1.02, "rev-vdW-DF2": 1.0, "RPBE": 1.07}], "agreement": {"margin": 0.03, "all methods but RPBE": {"on_each_member's_sign": {"agree": 3, "disagree": 0}, "on_each_pair's_order": {"agree": 3, "disagree": 0}}, "all methods": {"on_each_member's_sign": {"agree": 3, "disagree": 0}, "on_each_pair's_order": {"agree": 3, "disagree": 0}}, "HSE06-D3(BJ) against r²SCAN+rVV10": {"on_each_member's_sign": {"agree": 3, "disagree": 0}, "on_each_pair's_order": {"agree": 3, "disagree": 0}, "mean_difference": 0.01, "mean_absolute_difference_as_percent_of_the_mean_size": 3.5, "mean_absolute_difference_in_changes_between_members_as_percent_of_their_mean_size": 23.5}, "rev-vdW-DF2 against r²SCAN+rVV10": {"on_each_member's_sign": {"agree": 3, "disagree": 0}, "on_each_pair's_order": {"agree": 3, "disagree": 0}, "mean_difference": 0.0233, "mean_absolute_difference_as_percent_of_the_mean_size": 3.5, "mean_absolute_difference_in_changes_between_members_as_percent_of_their_mean_size": 15.7}, "RPBE against r²SCAN+rVV10": {"on_each_member's_sign": {"agree": 3, "disagree": 0}, "on_each_pair's_order": {"agree": 3, "disagree": 0}, "mean_difference": 0.0567, "mean_absolute_difference_as_percent_of_the_mean_size": 7.3, "mean_absolute_difference_in_changes_between_members_as_percent_of_their_mean_size": 33.3}}}, {"quantity": "the saddle's energy from the gas, in eV", "methods_and_checks": ["Plane-wave PAW DFT on slabs in VASP 6.6.1, with no zero-point terms. A learned potential proposed the structures, r²SCAN+rVV10 converged them, and any other method is a single point on those. This sort of step hasn't been checked against measurements. Where 17 saddles from the same search were set against experiments, mostly for small molecules on silicon and metals, r²SCAN+rVV10's energy from the gas was off by 0.38 eV on average (70% of their mean size), and too low in 16. These checks, and any counts of repeated searches, are from calculations in our DFT code, another code. The quickest 26 of 28 steps that were searched afresh in both codes had the same sort of outcome, though in one a search found only a part of the path. Their r²SCAN+rVV10 barriers and other energies differed by a mean 0.018 eV (under 2%), and by at most 0.05 eV but for two reaction energies (0.13 and 0.28 eV), whose searches probably found different products. The other 2 weren't compared. RPBE has no dispersion term, so can put a state that dispersion binds, as it does a large adsorbed molecule, far too high. The methods' agreement is therefore also counted without it."], "members": [{"member": "HF", "note": "Its own record lists a doubt.", "r²SCAN+rVV10": -0.63, "HSE06-D3(BJ)": -0.36, "rev-vdW-DF2": -0.37, "RPBE": 0.41}, {"member": "H₂O", "note": "Its own record lists a doubt.", "r²SCAN+rVV10": -0.68, "HSE06-D3(BJ)": -0.44, "rev-vdW-DF2": -0.45, "RPBE": 0.48}, {"member": "none", "note": "Its own record lists a doubt. In its path's product the new halogen lies nearer to a second cation, Y99. Its path leads to *YF₃–F + H (on 1 O), in a form 1.39 eV above the lowest product found in r²SCAN+rVV10. The barrier to that one wasn't calculated.", "r²SCAN+rVV10": 0.07, "HSE06-D3(BJ)": 0.22, "rev-vdW-DF2": 0.23, "RPBE": 0.68}], "agreement": {"margin": 0.03, "all methods but RPBE": {"on_each_member's_sign": {"agree": 3, "disagree": 0}, "on_each_pair's_order": {"agree": 3, "disagree": 0}}, "all methods": {"on_each_member's_sign": {"agree": 1, "disagree": 2}, "on_each_pair's_order": {"agree": 2, "disagree": 1}}, "HSE06-D3(BJ) against r²SCAN+rVV10": {"on_each_member's_sign": {"agree": 3, "disagree": 0}, "on_each_pair's_order": {"agree": 3, "disagree": 0}, "mean_difference": 0.22, "mean_absolute_difference_as_percent_of_the_mean_size": 47.8, "mean_absolute_difference_in_changes_between_members_as_percent_of_their_mean_size": 16.0}, "rev-vdW-DF2 against r²SCAN+rVV10": {"on_each_member's_sign": {"agree": 3, "disagree": 0}, "on_each_pair's_order": {"agree": 3, "disagree": 0}, "mean_difference": 0.217, "mean_absolute_difference_as_percent_of_the_mean_size": 47.1, "mean_absolute_difference_in_changes_between_members_as_percent_of_their_mean_size": 13.3}, "RPBE against r²SCAN+rVV10": {"on_each_member's_sign": {"agree": 1, "disagree": 2}, "on_each_pair's_order": {"agree": 2, "disagree": 1}, "mean_difference": 0.937, "mean_absolute_difference_as_percent_of_the_mean_size": 203.6, "mean_absolute_difference_in_changes_between_members_as_percent_of_their_mean_size": 73.3}}}, {"quantity": "the adsorption energy, in eV", "methods_and_checks": ["Plane-wave PAW DFT on slabs in VASP 6.6.1, with no zero-point terms. A learned potential proposed the structures, r²SCAN+rVV10 converged them, and any other method is a single point on those. This sort of step hasn't been checked against measurements. Where 17 saddles from the same search were set against experiments, mostly for small molecules on silicon and metals, r²SCAN+rVV10's energy from the gas was off by 0.38 eV on average (70% of their mean size), and too low in 16. These checks, and any counts of repeated searches, are from calculations in our DFT code, another code. The quickest 26 of 28 steps that were searched afresh in both codes had the same sort of outcome, though in one a search found only a part of the path. Their r²SCAN+rVV10 barriers and other energies differed by a mean 0.018 eV (under 2%), and by at most 0.05 eV but for two reaction energies (0.13 and 0.28 eV), whose searches probably found different products. The other 2 weren't compared. RPBE has no dispersion term, so can put a state that dispersion binds, as it does a large adsorbed molecule, far too high. The methods' agreement is therefore also counted without it."], "members": [{"member": "HF", "note": "Its own record lists a doubt.", "r²SCAN+rVV10": -1.52, "HSE06-D3(BJ)": -1.34, "rev-vdW-DF2": -1.34, "RPBE": -0.82}, {"member": "H₂O", "note": "Its own record lists a doubt.", "r²SCAN+rVV10": -1.6, "HSE06-D3(BJ)": -1.42, "rev-vdW-DF2": -1.42, "RPBE": -0.78}, {"member": "none", "note": "Its own record lists a doubt. In its path's product the new halogen lies nearer to a second cation, Y99.", "r²SCAN+rVV10": -0.88, "HSE06-D3(BJ)": -0.79, "rev-vdW-DF2": -0.77, "RPBE": -0.39}], "agreement": {"margin": 0.03, "all methods but RPBE": {"on_each_member's_sign": {"agree": 3, "disagree": 0}, "on_each_pair's_order": {"agree": 3, "disagree": 0}}, "all methods": {"on_each_member's_sign": {"agree": 3, "disagree": 0}, "on_each_pair's_order": {"agree": 2, "disagree": 1}}, "HSE06-D3(BJ) against r²SCAN+rVV10": {"on_each_member's_sign": {"agree": 3, "disagree": 0}, "on_each_pair's_order": {"agree": 3, "disagree": 0}, "mean_difference": 0.15, "mean_absolute_difference_as_percent_of_the_mean_size": 11.3, "mean_absolute_difference_in_changes_between_members_as_percent_of_their_mean_size": 12.5}, "rev-vdW-DF2 against r²SCAN+rVV10": {"on_each_member's_sign": {"agree": 3, "disagree": 0}, "on_each_pair's_order": {"agree": 3, "disagree": 0}, "mean_difference": 0.157, "mean_absolute_difference_as_percent_of_the_mean_size": 11.8, "mean_absolute_difference_in_changes_between_members_as_percent_of_their_mean_size": 9.7}, "RPBE against r²SCAN+rVV10": {"on_each_member's_sign": {"agree": 3, "disagree": 0}, "on_each_pair's_order": {"agree": 2, "disagree": 1}, "mean_difference": 0.67, "mean_absolute_difference_as_percent_of_the_mean_size": 50.2, "mean_absolute_difference_in_changes_between_members_as_percent_of_their_mean_size": 45.8}}}, {"quantity": "the reaction energy, in eV", "methods_and_checks": ["Plane-wave PAW DFT on slabs in VASP 6.6.1, with no zero-point terms. A learned potential proposed the structures, r²SCAN+rVV10 converged them, and any other method is a single point on those. This sort of step hasn't been checked against measurements. Where 17 saddles from the same search were set against experiments, mostly for small molecules on silicon and metals, r²SCAN+rVV10's energy from the gas was off by 0.38 eV on average (70% of their mean size), and too low in 16. These checks, and any counts of repeated searches, are from calculations in our DFT code, another code. The quickest 26 of 28 steps that were searched afresh in both codes had the same sort of outcome, though in one a search found only a part of the path. Their r²SCAN+rVV10 barriers and other energies differed by a mean 0.018 eV (under 2%), and by at most 0.05 eV but for two reaction energies (0.13 and 0.28 eV), whose searches probably found different products. The other 2 weren't compared. RPBE has no dispersion term, so can put a state that dispersion binds, as it does a large adsorbed molecule, far too high. The methods' agreement is therefore also counted without it. A relay comes back unchanged, so it can't change this energy. Any differences here only show which forms of the surface and the product each case's search found."], "members": [{"member": "HF", "note": "Its own record lists a doubt. It's to the lowest product found, which is at another bond or site than the path. The path's own is -0.05 eV in r²SCAN+rVV10. ", "r²SCAN+rVV10": -1.49, "HSE06-D3(BJ)": -1.39, "rev-vdW-DF2": -1.29, "RPBE": -0.91}, {"member": "H₂O", "note": "Its own record lists a doubt. It's to the lowest product found, which is at another bond or site than the path. The path's own is -0.29 eV in r²SCAN+rVV10. ", "r²SCAN+rVV10": -1.49, "HSE06-D3(BJ)": -1.38, "rev-vdW-DF2": -1.29, "RPBE": -0.91}, {"member": "none", "note": "Its own record lists a doubt. Its path ends as *YF₃–F + H (on 1 O), where F130 is shared with Y99. It's to the lowest product found, which is at another bond or site than the path. The path's own is -0.10 eV in r²SCAN+rVV10. ", "r²SCAN+rVV10": -1.49, "HSE06-D3(BJ)": -1.38, "rev-vdW-DF2": -1.29, "RPBE": -0.91}], "agreement": {"margin": 0.03, "all methods but RPBE": {"on_each_member's_sign": {"agree": 3, "disagree": 0}, "on_each_pair's_order": {"agree": 0, "disagree": 0, "too_close_to_tell": 3}}, "all methods": {"on_each_member's_sign": {"agree": 3, "disagree": 0}, "on_each_pair's_order": {"agree": 0, "disagree": 0, "too_close_to_tell": 3}}, "HSE06-D3(BJ) against r²SCAN+rVV10": {"on_each_member's_sign": {"agree": 3, "disagree": 0}, "on_each_pair's_order": {"agree": 0, "disagree": 0, "too_close_to_tell": 3}, "mean_difference": 0.107, "mean_absolute_difference_as_percent_of_the_mean_size": 7.2, "mean_absolute_difference_in_changes_between_members_as_percent_of_their_mean_size": null}, "rev-vdW-DF2 against r²SCAN+rVV10": {"on_each_member's_sign": {"agree": 3, "disagree": 0}, "on_each_pair's_order": {"agree": 0, "disagree": 0, "too_close_to_tell": 3}, "mean_difference": 0.2, "mean_absolute_difference_as_percent_of_the_mean_size": 13.4, "mean_absolute_difference_in_changes_between_members_as_percent_of_their_mean_size": null}, "RPBE against r²SCAN+rVV10": {"on_each_member's_sign": {"agree": 3, "disagree": 0}, "on_each_pair's_order": {"agree": 0, "disagree": 0, "too_close_to_tell": 3}, "mean_difference": 0.58, "mean_absolute_difference_as_percent_of_the_mean_size": 38.9, "mean_absolute_difference_in_changes_between_members_as_percent_of_their_mean_size": null}}}]}